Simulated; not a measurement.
{"formula": "Tl2CeBr6", "space_group": "R-3", "property": "relaxed structure and formation energy", "method": {"name": "r²SCAN+rVV10", "program": "our DFT code", "known_error": "On layered crystals in our tests, it missed measured formation enthalpies by 0.08 eV per atom and volumes by 1.9% on average. Its competing phases and elements may have used any of our builds. Put on one zero, their energies agreed within 0.13 meV per atom in nine of ten, but about one magnetic run in fifty ended in another state."}, "notes": ["The values with spin–orbit coupling rest on a further run, with no atom moved. All the others leave it out. In our tests on six compounds, our DFT code and VASP differed by 0.01 eV per atom on average in the coupling's effect on the formation energy.", "The hull is built from a list of measured and predicted phases of these elements, in the same method. Most of those were relaxed by a learned potential and then loosely by DFT, which in a few left the potential's cell as it was.", "Without spin–orbit coupling, which lowers free atoms of Tl, Pb, Bi and Po, the cohesive energy is too high.", "The formation energy is relative to hcp Tl, fcc Ce and solid Br₂.", "r²SCAN leaves the 4f electron of trivalent Ce at the Fermi level, which can make an insulator a metal. A partly filled 4f shell has several states in r²SCAN, and a calculation can end in one that is up to 0.1 eV per atom above the lowest.", "Without spin–orbit coupling, the gap in r²SCAN+rVV10 of a halide of Tl or Pb is typically about 10% too narrow."], "caution": "Some of these results are doubtful; see the notes after them.", "structure": {"cell": {"a": 7.719, "c": 17.851}, "sites": [["Tl", "6c", 0, 0, 0.2734], ["Ce", "3a", 0, 0, 0], ["Br", "18f", 0.092, 0.3349, 0.086]], "relaxed_in": "r²SCAN+rVV10", "before_relaxation": {"source": "a calculated one, made by putting other elements into a structure from the Materials Project or the Crystallography Open Database and relaxing it with the learned potential PET-OMat", "space_group": "R-3", "cell": {"a": 8.192, "c": 21.167}, "sites": [["Tl", "6c", 0, 0, 0.3311], ["Ce", "3a", 0, 0, 0], ["Br", "18f", 0.0068, 0.2862, 0.0753]]}}, "values": {"formation_energy_eV_per_atom": -1.422, "energy_above_hull_meV_per_atom": 18, "cohesive_energy_eV_per_atom": 3.42, "band_gap_eV": 1.35, "gap_is_direct": true, "least_direct_gap_eV": 1.35, "density_g_per_cm3": 5.56, "volume_Å3_per_atom": 34.11, "magnetic_order": "none", "formation_energy_with_spin_orbit_eV_per_atom": -1.384, "band_gap_with_spin_orbit_eV": 1.26, "least_direct_gap_with_spin_orbit_eV": 1.26, "dimensions_of_bonding": 2, "is_polar": false, "nearest_neighbours_Å": {"Ce–Br": 2.78, "Tl–Br": 3.31}, "neighbours": {"Tl": "6 Br (3 at 3.31 and 3 at 3.47 Å) [3 more Br at 4.07 Å]", "Ce": "6 Br at 2.78 Å [CeBr₆ octahedron]", "Br": "1 Ce at 2.78 Å and 2 Tl at 3.31 and 3.47 Å"}, "lowest_mixture_of_other_formulas": [{"formula": "Tl2CeBr5", "space_group": "Pnma", "share_of_atoms": 0.667, "formation_energy_eV_per_atom": -1.604, "structure_is_from": "Alexandria"}, {"formula": "TlBr3", "space_group": "C2/m", "share_of_atoms": 0.222, "formation_energy_eV_per_atom": -0.577, "structure_is_by_analogy": true}, {"formula": "CeBr3", "space_group": "P6_3/m", "share_of_atoms": 0.111, "formation_energy_eV_per_atom": -2.185, "structure_is_from": "the Materials Project"}], "energy_above_that_mixture_meV_per_atom": 18}, "notes_on_the_results": {"notes": ["DFT reaches this structure both by itself and after a learned potential has taken the relaxation's first steps. No distortion of lower symmetry was looked for, except any that an order of spins or orbitals brings, so the crystal may be unstable against one.", "The crystal's relaxation moved far from the starting structure.", "Through its 6 Br, Tl shares edges with 3 Tl and 3 Ce. Through its 6 Br, Ce shares edges with 6 Tl.", "The strongest bonds, judged by their lengths, form layers, and the shortest contact between those is Br–Br at 3.68 Å.", "Another structure of this formula, one from Alexandria in space group P2_1/c, lies 10 meV per atom below the crystal. That structure has a formation energy of −1.433 eV per atom and 34.2 Å³ per atom, and is listed with 18 atoms in its primitive cell. On its own mesh of k-points, that structure's gap is 1.1 eV in r²SCAN+rVV10.", "No moments survive from a start with parallel spins.", "The band gap is direct, at a point near k = (0, 0.2, 1). The valence bands are as high at a point near k = (0.07, 0.19, 0.61), to within 0.01 eV. The conduction bands are as low at the zone-boundary point k = (0, 0.5, 1), to within 0.01 eV. Here k is in the reciprocal axes of the conventional cell.", "Its Ce comes out tetravalent, with no moment, which is doubtful in a compound without N, O, F or Cl: in our tests Ce was trivalent in all 30 such compounds that had a gap and a measured structure, though most of their formulas ask for that. So the real crystal, if it exists, may have moments on Ce, and then a narrower gap or none, whatever the method's usual error."]}, "run_times": {"relaxation_and_ground_state": ["Our DFT code, r²SCAN+rVV10 single point, 3 runs (9 atoms, 3×3×3 k-mesh): from 6 s to 14 s (both of those: spin-polarised) on 4 vCPUs (AMD EPYC), summing to 26 s.", "Our DFT code, r²SCAN+rVV10 relaxation, 3 runs (9 atoms): from 5 s (3×3×3 k-mesh, 2 steps) to 11 s (16 k-points, 9 steps) on 4 vCPUs (AMD EPYC), summing to 26 s.", "Our DFT code, r²SCAN+rVV10 relaxation (9 atoms, 5×5×5 k-mesh, 2 steps): 7 s on 16 vCPUs (AMD EPYC).", "Our DFT code, r²SCAN+rVV10 single point with band energies, 2 runs (9 atoms, 3×3×3 k-mesh): 8 s (bands at 38 k-points) and 16 s (bands at 48 k-points) on 4 vCPUs (AMD EPYC).", "Our DFT code, r²SCAN+rVV10+SOC single point with band energies (9 atoms, 3×3×3 k-mesh, bands at 11 k-points): 7 s on 16 vCPUs (AMD EPYC).", "Together these used 8.8 vCPU-minutes."]}}